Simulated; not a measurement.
{"series": "Ions by the loss of I from CF2IX, in the gas", "what_changes": "the ligand X", "about": "These values are gathered from the members' own records, and the series may have further members that aren't given here. A pair of members is compared in the methods that have both. The methods disagree on it if two put it in opposite orders, each by more than any stated margin, and it's otherwise too close to tell if one is within that margin. Signs are counted likewise. A percentage is null where the mean size is within the margin. Agreement between methods doesn't show that they're right.", "quantities": [{"quantity": "the threshold at 0 K of dissociative attachment, with the electron on what is lost, in eV", "methods_and_checks": ["A threshold is the least energy that an electron has to bring for the parts at rest, with no barrier or resonance calculated, and a negative one means that the step gives out energy. Single points in PySCF, in a triple-zeta basis with diffuse functions (quadruple zeta for CCSD(T)), on ωB97X-D3(BJ) structures, with a shared spin–orbit shift and, unless the value is vertical, zero-point energy. A member may never have been made. Each ion has the lowest form that any start reached. Other isomers weren't searched for, and may lie lower. Thresholds of attachment aren't checked against measurements."], "members": [{"member": "e⁻ + CHF2I → CHF2 + I⁻ (X = H)", "ωB97M-V": -0.74, "PBE0-D3(BJ)": -0.77, "r²SCAN-D4": -0.86, "B2GP-PLYP-D3(BJ)": -0.78, "CCSD(T)": -0.74}, {"member": "e⁻ + CF2ClI → CF2Cl + I⁻ (X = Cl)", "ωB97M-V": -0.88, "PBE0-D3(BJ)": -0.97, "r²SCAN-D4": -1.06, "B2GP-PLYP-D3(BJ)": -0.92, "CCSD(T)": -0.89}, {"member": "e⁻ + CF2BrI → CF2Br + I⁻ (X = Br)", "ωB97M-V": -0.9, "PBE0-D3(BJ)": -0.98, "r²SCAN-D4": -1.07, "B2GP-PLYP-D3(BJ)": -0.92, "CCSD(T)": -0.91}], "agreement": {"margin": 0.05, "all methods": {"on_each_member's_sign": {"agree": 3, "disagree": 0}, "on_each_pair's_order": {"agree": 2, "disagree": 0, "too_close_to_tell": 1}}, "PBE0-D3(BJ) against ωB97M-V": {"on_each_member's_sign": {"agree": 3, "disagree": 0}, "on_each_pair's_order": {"agree": 2, "disagree": 0, "too_close_to_tell": 1}, "mean_difference": -0.0667, "mean_absolute_difference_as_percent_of_the_mean_size": 7.9, "mean_absolute_difference_in_changes_between_members_as_percent_of_their_mean_size": 37.5}, "r²SCAN-D4 against ωB97M-V": {"on_each_member's_sign": {"agree": 3, "disagree": 0}, "on_each_pair's_order": {"agree": 2, "disagree": 0, "too_close_to_tell": 1}, "mean_difference": -0.157, "mean_absolute_difference_as_percent_of_the_mean_size": 18.7, "mean_absolute_difference_in_changes_between_members_as_percent_of_their_mean_size": 37.5}, "B2GP-PLYP-D3(BJ) against ωB97M-V": {"on_each_member's_sign": {"agree": 3, "disagree": 0}, "on_each_pair's_order": {"agree": 2, "disagree": 0, "too_close_to_tell": 1}, "mean_difference": -0.0333, "mean_absolute_difference_as_percent_of_the_mean_size": 4.0, "mean_absolute_difference_in_changes_between_members_as_percent_of_their_mean_size": 12.5}, "CCSD(T) against ωB97M-V": {"on_each_member's_sign": {"agree": 3, "disagree": 0}, "on_each_pair's_order": {"agree": 2, "disagree": 0, "too_close_to_tell": 1}, "mean_difference": -0.00667, "mean_absolute_difference_as_percent_of_the_mean_size": 0.8, "mean_absolute_difference_in_changes_between_members_as_percent_of_their_mean_size": 6.3}}}, {"quantity": "the threshold at 0 K of dissociative ionisation, in eV", "methods_and_checks": ["A threshold is the least energy that an electron has to bring for the parts at rest, with no barrier or resonance calculated, and a negative one means that the step gives out energy. Single points in PySCF, in a triple-zeta basis with diffuse functions (quadruple zeta for CCSD(T)), on ωB97X-D3(BJ) structures, with a shared spin–orbit shift and, unless the value is vertical, zero-point energy. A member may never have been made. Each ion has the lowest form that any start reached. Other isomers weren't searched for, and may lie lower. The check that follows covers only the members that are marked as within it. On 16 measured thresholds of dissociative ionisation (of halomethanes, three hydrides and three carbonyls), ωB97M-V is off by a mean of 0.25 eV (2.1%), which passes the limit of 3% that was set beforehand, as do its trends."], "members": [{"member": "e⁻ + CHF2I → CHF2⁺ + I + 2 e⁻ (X = H)", "note": "It's within the check.", "ωB97M-V": 10.78, "PBE0-D3(BJ)": 10.98, "r²SCAN-D4": 10.97, "B2GP-PLYP-D3(BJ)": 10.84, "CCSD(T)": 10.87}, {"member": "e⁻ + CF2ClI → CF2Cl⁺ + I + 2 e⁻ (X = Cl)", "note": "It's within the check.", "ωB97M-V": 10.42, "PBE0-D3(BJ)": 10.54, "r²SCAN-D4": 10.51, "B2GP-PLYP-D3(BJ)": 10.5, "CCSD(T)": 10.56}, {"member": "e⁻ + CF2BrI → CF2Br⁺ + I + 2 e⁻ (X = Br)", "note": "It's within the check.", "ωB97M-V": 10.28, "PBE0-D3(BJ)": 10.4, "r²SCAN-D4": 10.36, "B2GP-PLYP-D3(BJ)": 10.35, "CCSD(T)": 10.4}], "agreement": {"margin": 0.05, "all methods": {"on_each_member's_sign": {"agree": 3, "disagree": 0}, "on_each_pair's_order": {"agree": 3, "disagree": 0}}, "PBE0-D3(BJ) against ωB97M-V": {"on_each_member's_sign": {"agree": 3, "disagree": 0}, "on_each_pair's_order": {"agree": 3, "disagree": 0}, "mean_difference": 0.147, "mean_absolute_difference_as_percent_of_the_mean_size": 1.4, "mean_absolute_difference_in_changes_between_members_as_percent_of_their_mean_size": 16.0}, "r²SCAN-D4 against ωB97M-V": {"on_each_member's_sign": {"agree": 3, "disagree": 0}, "on_each_pair's_order": {"agree": 3, "disagree": 0}, "mean_difference": 0.12, "mean_absolute_difference_as_percent_of_the_mean_size": 1.1, "mean_absolute_difference_in_changes_between_members_as_percent_of_their_mean_size": 22.0}, "B2GP-PLYP-D3(BJ) against ωB97M-V": {"on_each_member's_sign": {"agree": 3, "disagree": 0}, "on_each_pair's_order": {"agree": 3, "disagree": 0}, "mean_difference": 0.07, "mean_absolute_difference_as_percent_of_the_mean_size": 0.7, "mean_absolute_difference_in_changes_between_members_as_percent_of_their_mean_size": 4.0}, "CCSD(T) against ωB97M-V": {"on_each_member's_sign": {"agree": 3, "disagree": 0}, "on_each_pair's_order": {"agree": 3, "disagree": 0}, "mean_difference": 0.117, "mean_absolute_difference_as_percent_of_the_mean_size": 1.1, "mean_absolute_difference_in_changes_between_members_as_percent_of_their_mean_size": 10.0}}}, {"quantity": "the threshold at 0 K of dissociative attachment, with the electron on what remains, in eV", "methods_and_checks": ["A threshold is the least energy that an electron has to bring for the parts at rest, with no barrier or resonance calculated, and a negative one means that the step gives out energy. Single points in PySCF, in a triple-zeta basis with diffuse functions (quadruple zeta for CCSD(T)), on ωB97X-D3(BJ) structures, with a shared spin–orbit shift and, unless the value is vertical, zero-point energy. A member may never have been made. Each ion has the lowest form that any start reached. Other isomers weren't searched for, and may lie lower. Thresholds of attachment aren't checked against measurements."], "members": [{"member": "e⁻ + CHF2I → CHF2⁻ + I (X = H)", "ωB97M-V": 1.43, "PBE0-D3(BJ)": 1.72, "r²SCAN-D4": 1.68, "B2GP-PLYP-D3(BJ)": 1.53, "CCSD(T)": 1.49}, {"member": "e⁻ + CF2ClI → CF2Cl⁻ + I (X = Cl)", "ωB97M-V": -0.04, "PBE0-D3(BJ)": 0.2, "r²SCAN-D4": 0.07, "B2GP-PLYP-D3(BJ)": 0.05, "CCSD(T)": 0.01}, {"member": "e⁻ + CF2BrI → CF2Br⁻ + I (X = Br)", "ωB97M-V": -0.31, "PBE0-D3(BJ)": -0.06, "r²SCAN-D4": -0.19, "B2GP-PLYP-D3(BJ)": -0.19, "CCSD(T)": -0.26}], "agreement": {"margin": 0.05, "all methods": {"on_each_member's_sign": {"agree": 2, "disagree": 0, "too_close_to_tell": 1}, "on_each_pair's_order": {"agree": 3, "disagree": 0}}, "PBE0-D3(BJ) against ωB97M-V": {"on_each_member's_sign": {"agree": 2, "disagree": 0, "too_close_to_tell": 1}, "on_each_pair's_order": {"agree": 3, "disagree": 0}, "mean_difference": 0.26, "mean_absolute_difference_as_percent_of_the_mean_size": 43.8, "mean_absolute_difference_in_changes_between_members_as_percent_of_their_mean_size": 2.9}, "r²SCAN-D4 against ωB97M-V": {"on_each_member's_sign": {"agree": 2, "disagree": 0, "too_close_to_tell": 1}, "on_each_pair's_order": {"agree": 3, "disagree": 0}, "mean_difference": 0.16, "mean_absolute_difference_as_percent_of_the_mean_size": 27.0, "mean_absolute_difference_in_changes_between_members_as_percent_of_their_mean_size": 8.0}, "B2GP-PLYP-D3(BJ) against ωB97M-V": {"on_each_member's_sign": {"agree": 2, "disagree": 0, "too_close_to_tell": 1}, "on_each_pair's_order": {"agree": 3, "disagree": 0}, "mean_difference": 0.103, "mean_absolute_difference_as_percent_of_the_mean_size": 17.4, "mean_absolute_difference_in_changes_between_members_as_percent_of_their_mean_size": 1.7}, "CCSD(T) against ωB97M-V": {"on_each_member's_sign": {"agree": 2, "disagree": 0, "too_close_to_tell": 1}, "on_each_pair's_order": {"agree": 3, "disagree": 0}, "mean_difference": 0.0533, "mean_absolute_difference_as_percent_of_the_mean_size": 9.0, "mean_absolute_difference_in_changes_between_members_as_percent_of_their_mean_size": 0.6}}}]}